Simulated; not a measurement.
{"formula": "IrPd2Ga2", "space_group": "Cmmm", "property": "Bader charges", "method": {"name": "r²SCAN, with Bader's analysis of the density", "program": "our DFT code", "known_error": "In our tests on over 100 crystals, our DFT code's and VASP's mean charges of an element differed by 0.01 e in the median, and by about 0.3 e at most, in perchlorates, where our DFT code's match a calculation with all the electrons."}, "notes": ["A Bader charge is not an oxidation state: in a salt it's usually smaller, and in an alloy it also counts how the atoms share the space.", "Our own script averages the atoms' charges, and gives any maximum of the density on a bond between two like atoms of a non-metal or metalloid to those atoms.", "Electrons between the atoms, as in an electride, count as an atom's unless the density has a maximum there.", "The values leave out spin–orbit coupling."], "structure": {"cell": {"a": 2.966, "b": 16.825, "c": 2.953}, "sites": [["Ir", "2a", 0, 0, 0], ["Pd", "4i", 0, 0.1803, 0], ["Ga", "4j", 0, 0.4058, 0.5]], "relaxed_in": "r²SCAN", "starting_structure": "a calculated one from the Alexandria database"}, "values": {"mean_charges_e": {"Ir": -0.91, "Pd": -0.36, "Ga": 0.81}, "mean_basin_volumes_Å3": {"Ir": 18.0, "Pd": 17.6, "Ga": 10.3}}, "ground_state": {"method": "r²SCAN", "program": "our DFT code", "energy_above_hull_meV_per_atom": 83, "magnetic_order": "none"}, "run_times": {"this_property": ["Our DFT code, r²SCAN single point with Bader charges (5 atoms, 1,152 k-points): 31 s on 4 vCPUs (Intel Xeon)."]}}